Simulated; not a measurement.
{"formula": "BaGa4O7", "space_group": "C2/c", "property": "Seebeck coefficient against doping and temperature", "of": {"carriers": "holes"}, "method": {"name": "Boltzmann equation at a constant relaxation time, on HSE06's bands with spin–orbit coupling, as our own script fitted them to its levels and r²SCAN's", "program": "The DFT code and BoltzTraP2 26.3.1", "known_error": "In our only tests with gaps over 1 eV in r²SCAN, on three oxides and TiCoSb, whose gaps reach 2.2 eV, it fell short of all 14 measured coefficients, typically by a third."}, "notes": ["BoltzTraP2 interpolated the bands from 182 k-points that symmetry leaves distinct, and misses further points near the edges by about 1 meV.", "Each mass is that of one parabolic band with as many holes and the same conductivity or Seebeck coefficient.", "While one sign of carrier conducts, the coefficient depends on how the relaxation time changes with energy, and not on its length. The second set of values has scattering in proportion to the density of states, which in doped crystals missed measurements by more, nearly always falling short, and sometimes had the wrong sign.", "The highest power factor is sought among the dopings of 10¹⁷ to 10²¹ per cm³ that give the coefficient the carriers' own sign, and leave the Fermi level within 0.5 eV of the gap.", "Doping only moves the Fermi level in the static crystal's bands, which is crude at 10²¹ per cm³. Phonon drag and polarons are left out, and whether the crystal can be so doped or so heated isn't calculated.", "The remaining notes are on the crystal's structure and ground state.", "The gap in r²SCAN is typically 20 to 30% too narrow, by our tests."], "caution": "Some of these results are doubtful; see the notes after them.", "values": {"net_doping_per_cm3": [1e+18, 1e+19, 1e+20, 1e+21], "seebeck_coefficient_microvolt_per_K": {"300 K": [687, 488, 288, 73], "600 K": [716, 518, 318, 105], "900 K": [732, 533, 333, 122]}, "seebeck_coefficient_with_scattering_by_density_of_states_microvolt_per_K": {"300 K": [727, 529, 328, 106], "600 K": [753, 554, 354, 136], "900 K": [762, 564, 364, 148]}, "seebeck_coefficient_by_axis_microvolt_per_K": {"best conducting": {"300 K": [688, 489, 288, 73], "600 K": [716, 518, 318, 105], "900 K": [732, 533, 333, 122]}, "second": {"300 K": [606, 408, 206, -10], "600 K": [642, 444, 243, 133], "900 K": [684, 488, 291, 215]}, "third": {"300 K": [691, 492, 293, 85], "600 K": [733, 535, 336, 37], "900 K": [790, 595, 397, 128]}}, "conductivity_over_relaxation_time_1e18_per_ohm_m_s": {"300 K": [0.011, 0.11, 1.1, 11], "600 K": [0.011, 0.11, 1.1, 11], "900 K": [0.011, 0.11, 1.1, 10]}, "conductivity_over_relaxation_time_by_axis_1e18_per_ohm_m_s": {"best conducting": {"300 K": [0.034, 0.34, 3.4, 33], "600 K": [0.033, 0.33, 3.3, 32], "900 K": [0.032, 0.32, 3.2, 30]}, "second": {"300 K": [0.00014, 0.0014, 0.013, 0.043], "600 K": [7.3e-05, 0.00072, 0.0068, 0.041], "900 K": [5.2e-05, 0.00052, 0.0049, 0.049]}, "third": {"300 K": [3.7e-05, 0.00037, 0.0037, 0.037], "600 K": [3.8e-05, 0.00038, 0.0038, 0.035], "900 K": [4.3e-05, 0.00043, 0.0043, 0.032]}}, "fermi_level_below_the_valence_band_top_eV": {"300 K": [-0.16, -0.1, -0.04, 0.06], "600 K": [-0.35, -0.23, -0.11, 0.06], "900 K": [-0.54, -0.37, -0.18, 0.05]}, "conductivity_mass_in_electron_masses": {"300 K": [2.5, 2.5, 2.5, 2.5], "600 K": [2.6, 2.6, 2.6, 2.7], "900 K": [2.7, 2.7, 2.7, 2.8]}, "seebeck_mass_in_electron_masses": {"300 K": [4.5, 4.5, 4.3, 2.5], "600 K": [2.8, 2.8, 2.7, 1.9], "900 K": [2.1, 2.1, 2.1, 1.5]}, "highest_power_factor_over_relaxation_time_1e10_W_per_m_K2_s": {"300 K": 12, "600 K": 16, "900 K": 19}, "doping_at_that_power_factor_per_cm3": {"300 K": 3e+20, "600 K": 4e+20, "900 K": 5e+20}, "seebeck_coefficient_at_that_power_factor_microvolt_per_K": {"300 K": 188, "600 K": 190, "900 K": 192}, "gap_of_these_bands_eV": 4.24}, "structure": {"cell": {"a": 13.663, "b": 9.41, "c": 5.786, "beta": 104.59}, "sites": [["Ba", "4e", 0, 0.1914, 0.25], ["Ga", "8f", 0.1211, 0.4362, 0.7788], ["Ga", "8f", 0.1736, 0.0871, 0.7945], ["O", "4e", 0, 0.4774, 0.25], ["O", "8f", 0.1221, 0.0367, 0.0458], ["O", "8f", 0.1274, 0.2585, 0.6693], ["O", "8f", 0.1861, 0.4401, 0.1078]], "relaxed_in": "r²SCAN", "starting_structure": "a calculated one from the Materials Project"}, "ground_state": {"method": "r²SCAN", "program": "dft", "energy_above_hull_meV_per_atom": 23, "magnetic_order": "none"}, "notes_on_the_results": {"notes": ["The bands are r²SCAN's, corrected by a fit to HSE06's own levels at 36 k-points. Near the edges the fit misses a point that is left out of it by about 1 meV, on average.", "The bands have a gap of 4.24 eV, against a gap of 3.09 eV in r²SCAN with spin–orbit coupling.", "Within 0.3 eV of their top, the valence bands have maxima at Γ (one valley).", "The values without an axis are for grains of all orientations side by side. In so low a symmetry the axes are the conductivity's principal ones, which are found anew at each doping and temperature. It can conduct under 5% as well along the second and along the third as it does at best, so the coefficient there is of little use.", "The remaining notes are on the crystal's structure and ground state.", "The crystal lies 23 meV per atom above another structure of this formula, one built by analogy with a form of BaFe₄O₇, in space group P6_3/m."]}, "run_times": {"this_property": ["r²SCAN+SOC single point with band energies, 5 runs (24 atoms, 30 k-points): from 24 s (bands at 6 k-points) to 69 s (bands at 72 k-points) on 16 vCPUs, summing to 3.6 min.", "Gaussian-process model of a hybrid's correction to the bands, 3 runs: 2 to 4 s each on 4 vCPUs (Intel Xeon), summing to 9 s.", "HSE06+SOC single point with band energies, 4 runs (24 atoms, 12 k-points, light settings): from 72 s (bands at 6 k-points) to 3.2 min (bands at 9 k-points) on 32 vCPUs (Intel Xeon), summing to 7.9 min.", "BoltzTraP2, band interpolation and Boltzmann transport (24 atoms, 14 bands, 182 irreducible k-points): 10 s on 4 vCPUs (Intel Xeon).", "BoltzTraP2, band interpolation and search for valleys (24 atoms, 14 bands, 182 irreducible k-points): 4 s on 4 vCPUs (Intel Xeon).", "Together these used 5.2 vCPU-hours."]}}